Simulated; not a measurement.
{"material": "amorphous Ba₃₅B₃₃Al₃₂ oxide", "family": "silicate glasses and oxynitrides", "design": {"base": "B", "second": "Ba", "second_percent": 35, "third": "Al", "third_percent": 32, "fourth": null, "fourth_percent": 0, "nitrogen": 0}, "nominal_atomic_percent": {"Al": 13.76, "B": 14.19, "Ba": 15.05, "O": 56.99}, "method": "One cell of this glass, which learned potentials quenched from the melt and DFT then relaxed. One cell's values scatter about the glass's. Springs kept the hot anions from pairing. So fast a quench leaves more disorder than a real glass has, and the composition may really crystallise or unmix. VASP then calculated the cells in r²SCAN+rVV10 at one k-point, without spin. A cell counts as relaxed if no force is over 0.15 eV/Å. A learned potential proposes how the ions follow a strain or a field, and directions in which it slides are pinned. That can leave one cell's modulus a fifth too high. The moduli are Voigt's averages, an upper bound. Neighbours are counted within 1.32 times the cation's usual distance to its three nearest anions, and their means are over the cations. The mean bond length averages each kind of bond's median. The formation energy is from the elements' crystals and molecules, whose runs had their own cutoff and k-meshes, with no correction. The electrons' responses are plain r²SCAN's. The spectrum is of independent electrons on a finer mesh, with the empty bands raised by HSE06's shift. Tauc's line is fitted where α is 30,000 to 200,000 per cm, and no gap is given where it ends well below the cells' lowest transitions. The index is at 633 nm, from ε∞ in a finite field, with that spectrum's dispersion.", "check_against_measurements": {"summary": "Against measurements on dense films and bulk glasses of oxides and oxynitrides, this method's mean error, and its root-mean-square error in a change, were: density 1% low and 5% (45 cases); Young's modulus 18% low and 21% (29 cases); index 1% high and 3% (34 cases); dielectric constant κ 3% low and 37% (76 cases); Tauc gap 13% low and 23% (31 cases, and 1 with no value). Over amorphous materials of all sorts, they were 1% high and 2% for 50 bond lengths, and 1% high and 13% for 53 coordination numbers. No formation energy or thermal conductivity was compared.", "properties": {"density": {"bar": "met", "least_change_taken_as_resolved": "12%"}, "Young's modulus": {"bar": "missed, with an error in a change of 21% (23% among films), against a bar of 11% and 64% for predicting no change", "least_change_taken_as_resolved": "26%"}, "refractive index": {"bar": "missed, with an error in a change of 4.1% among films, against a bar of 3.5% and 19% for predicting no change", "least_change_taken_as_resolved": "7%"}, "dielectric constant κ": {"bar": "missed, with an error in a change of 37% (45% among films), against a bar of 15% and 90% for predicting no change", "least_change_taken_as_resolved": "57%"}, "Tauc gap": {"bar": "missed, with an error in a change of 23%, against a bar of 9% and 39% for predicting no change", "least_change_taken_as_resolved": "26%"}, "mean bond length": {"bar": "missed, with an error in a change of 2.7% among films, against a bar of 2% and 22% for predicting no change", "least_change_taken_as_resolved": "4%"}, "mean coordination number": {"bar": "missed, with an error in a change of 13% (15% among films), against a bar of 10% and 69% for predicting no change", "least_change_taken_as_resolved": "17%"}}}, "atoms_in_the_cell": {"Al": 14, "B": 14, "Ba": 15, "O": 57}, "density_g_per_cm3": 3.842, "youngs_modulus_gpa": 44.647, "mean_coordination": 4.93, "mean_bond_length_angstrom": 2.243, "formation_energy_ev_per_atom": -3.064, "bulk_modulus_gpa": 47.113, "shear_modulus_gpa": 16.634, "failures": [], "structure_from_the_learned_potential": {"cubic_cell_side_angstrom": 11.518, "positions_angstrom": {"Al": [[10.163, 3.944, 5.031], [9.737, 1.625, 10.672], [3.568, 4.077, 6.17], [5.761, 2.155, 0.921], [5.216, 6.066, 2.591], [7.84, 5.467, 7.513], [1.336, 3.067, 4.381], [4.886, 0.278, 10.258], [9.787, 6.821, 5.541], [9.805, 2.662, 7.746], [0.862, 2.745, 9.685], [4.912, 10.582, 7.403], [3.261, 1.64, 7.991], [3.86, 3.439, 3.022]], "B": [[3.117, 9.728, 11.449], [4.237, 7.672, 0.569], [10.932, 8.888, 6.868], [6.601, 0.373, 5.731], [10.112, 10.911, 0.99], [8.091, 5.675, 3.779], [1.919, 0.416, 5.567], [6.904, 11.384, 0.385], [7.959, 3.891, 0.248], [7.799, 6.685, 9.874], [5.529, 7.637, 4.57], [5.444, 5.973, 6.324], [9.428, 5.909, 11.425], [1.992, 10.138, 3.832]], "Ba": [[2.328, 7.692, 5.715], [7.771, 9.209, 5.996], [3.758, 4.459, 10.852], [11.357, 3.897, 1.283], [11.269, 5.664, 8.42], [8.514, 10.061, 9.569], [10.342, 0.35, 4.485], [1.457, 10.423, 8.605], [7.882, 8.04, 1.614], [1.803, 0.866, 1.128], [5.072, 7.854, 8.971], [0.628, 8.322, 1.354], [6.794, 2.878, 4.447], [5.295, 10.786, 2.985], [6.65, 2.561, 8.727]], "O": [[11.387, 3.123, 8.305], [7.383, 7.813, 10.424], [5.471, 11.058, 5.783], [1.593, 8.869, 3.592], [8.95, 3.017, 11.452], [6.367, 9.836, 8.078], [4.527, 6.911, 3.986], [9.166, 6.281, 10.105], [8.733, 4.057, 7.91], [9.968, 9.547, 0.981], [2.598, 0.646, 6.711], [6.891, 10.12, 0.79], [8.705, 4.492, 4.121], [10.371, 10.017, 7.383], [4.581, 0.514, 8.524], [1.706, 10.601, 5.177], [2.164, 3.06, 2.805], [6.873, 5.651, 3.144], [3.598, 9.416, 7.501], [6.729, 1.419, 6.573], [4.218, 4.802, 1.988], [1.803, 9.989, 11.298], [4.142, 5.742, 6.629], [11.431, 1.958, 10.953], [6.902, 0.895, 1.296], [2.672, 10.944, 2.996], [1.269, 1.363, 4.859], [1.35, 4.257, 10.438], [11.215, 3.326, 3.802], [5.808, 7.285, 5.935], [2.135, 1.599, 9.312], [10.762, 5.417, 5.761], [8.753, 6.832, 6.974], [0.412, 8.176, 7.512], [1.916, 4.116, 5.644], [6.637, 0.203, 10.539], [3.593, 8.874, 0.941], [4.553, 1.738, 11.201], [9.473, 0.089, 11.461], [3.963, 3.167, 7.629], [10.877, 0.05, 1.921], [7.51, 0.126, 4.719], [8.372, 5.207, 0.539], [9.791, 2.495, 5.981], [5.31, 7.257, 1.309], [3.747, 7.011, 11.024], [4.047, 10.333, 10.647], [10.494, 8.428, 5.602], [7.024, 5.915, 9.034], [6.632, 3.574, 0.289], [6.439, 5.051, 6.498], [9.199, 1.512, 8.986], [4.944, 2.186, 2.451], [4.392, 3.642, 4.683], [10.528, 6.258, 0.555], [6.246, 8.594, 3.984], [8.743, 6.853, 4.089]]}}, "structure_relaxed_by_dft": {"cubic_cell_side_angstrom": 11.48, "positions_angstrom": {"Al": [[10.129, 3.929, 5.019], [9.685, 1.623, 10.634], [3.559, 4.062, 6.158], [5.741, 2.16, 0.92], [5.197, 6.043, 2.577], [7.824, 5.441, 7.483], [1.322, 3.047, 4.372], [4.893, 0.267, 10.215], [9.765, 6.814, 5.525], [9.782, 2.637, 7.719], [0.868, 2.724, 9.663], [4.888, 10.545, 7.372], [3.255, 1.634, 7.982], [3.84, 3.426, 3.017]], "B": [[3.121, 9.7, 11.417], [4.204, 7.66, 0.58], [10.885, 8.881, 6.848], [6.568, 0.37, 5.701], [10.09, 10.874, 0.99], [8.06, 5.659, 3.767], [1.908, 0.406, 5.558], [6.923, 11.371, 0.393], [7.917, 3.906, 0.232], [7.764, 6.651, 9.83], [5.504, 7.616, 4.549], [5.434, 5.946, 6.304], [9.403, 5.9, 11.369], [1.968, 10.087, 3.834]], "Ba": [[2.328, 7.658, 5.723], [7.735, 9.177, 5.969], [3.772, 4.465, 10.807], [11.299, 3.882, 1.284], [11.255, 5.64, 8.406], [8.499, 10.024, 9.536], [10.289, 0.319, 4.484], [1.451, 10.391, 8.575], [7.865, 8.015, 1.607], [1.794, 0.863, 1.117], [5.047, 7.829, 8.947], [0.665, 8.254, 1.34], [6.781, 2.85, 4.404], [5.264, 10.763, 2.953], [6.631, 2.56, 8.696]], "O": [[11.367, 3.088, 8.275], [7.351, 7.781, 10.382], [5.439, 11.012, 5.753], [1.582, 8.811, 3.598], [8.901, 3.028, 11.385], [6.343, 9.804, 8.05], [4.497, 6.884, 3.969], [9.135, 6.252, 10.046], [8.733, 4.048, 7.891], [9.962, 9.504, 0.966], [2.591, 0.651, 6.701], [6.893, 10.106, 0.805], [8.682, 4.474, 4.103], [10.336, 10.019, 7.364], [4.58, 0.508, 8.487], [1.689, 10.547, 5.186], [2.149, 3.052, 2.799], [6.842, 5.631, 3.133], [3.58, 9.375, 7.468], [6.699, 1.42, 6.54], [4.195, 4.781, 1.973], [1.804, 9.951, 11.253], [4.134, 5.719, 6.634], [11.38, 1.952, 10.924], [6.913, 0.93, 1.299], [2.64, 10.906, 3.002], [1.258, 1.349, 4.845], [1.358, 4.235, 10.418], [11.169, 3.303, 3.787], [5.793, 7.261, 5.912], [2.14, 1.571, 9.311], [10.736, 5.407, 5.733], [8.731, 6.819, 6.961], [0.386, 8.147, 7.502], [1.908, 4.098, 5.631], [6.644, 0.218, 10.501], [3.606, 8.879, 0.975], [4.547, 1.723, 11.16], [9.427, 0.095, 11.435], [3.952, 3.166, 7.628], [10.852, 0.058, 1.925], [7.476, 0.125, 4.682], [8.34, 5.216, 0.531], [9.753, 2.477, 5.958], [5.293, 7.214, 1.28], [3.658, 7.023, 10.999], [4.057, 10.29, 10.61], [10.449, 8.431, 5.575], [6.982, 5.872, 8.996], [6.586, 3.591, 0.283], [6.435, 5.023, 6.456], [9.163, 1.494, 8.949], [4.912, 2.164, 2.445], [4.387, 3.636, 4.671], [10.512, 6.242, 0.531], [6.22, 8.573, 3.955], [8.711, 6.84, 4.08]]}}, "run_times": ["melt and quench on the learned potential PET-MAD-S 1.6 (with VASP's single points, to correct its pressure), 6 runs (100 atoms): 7,331 to 7,776 s each on 4 vCPUs (AMD EPYC).", "r²SCAN+rVV10 relaxation in VASP, 6 runs (100 atoms): 244 to 1,265 s each on 16 vCPUs (AMD EPYC, Intel Xeon).", "r²SCAN response to a field in VASP, 4 runs (100 atoms): 560 to 1,013 s each on 16 vCPUs (AMD EPYC, Intel Xeon).", "r²SCAN+rVV10 force constants in VASP, 4 runs (100 atoms): 350 to 1,020 s each on 16 vCPUs (Intel Xeon).", "r²SCAN+rVV10 elastic constants in VASP, 6 runs (100 atoms): 533 to 1,176 s each on 16 vCPUs (AMD EPYC, Intel Xeon).", "HSE06 levels in VASP, 4 runs (100 atoms): 134 to 337 s each on 16 vCPUs (AMD EPYC, Intel Xeon).", "r²SCAN optical spectrum in VASP, 4 runs (100 atoms): 423 to 597 s each on 16 vCPUs (AMD EPYC)."]}